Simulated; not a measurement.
{"film": "amorphous In–Ga–Sn–Zn oxide (In:Ga:Sn:Zn = 2:1:1:2)", "defect": "an oxygen vacancy", "series": "Oxygen vacancies in amorphous In–Ga–Sn–Zn oxide (In:Ga:Sn:Zn = 2:1:1:2), from site to site", "method": "Plane-wave PAW DFT in our DFT code, at the one k-point (¼, ¼, ¼) and at the film's own fixed lattice. r²SCAN found the structures, with the middle of a smooth cutoff at 330 eV in the searches and then at 540 eV. HSE06, DD-PBE0 and HISS are single points at those structures, at 510 eV. DD-PBE0 has 1/ε∞ = 0.259 of exact exchange, by the film's calculated ε∞, and HISS is a double range-separated hybrid. An even number of electrons was relaxed without spin, and then tested for a lower magnetic state in r²SCAN, but in the hybrids only at saddles with a narrow gap. \"HSE06, relaxed\" is no single point, but has each structure converged again in HSE06. At each charge DFT relaxed starting structures about the site, and for a full shell that stayed there a learned potential proposed more. The lowest form at the site was taken, which needn't be the lowest in the cell. Where hops were searched, it then settled, step by step, into any lower minimum that it reaches with its electrons kept, either over less than 0.2 eV or, if that minimum is no hop away, by a way no higher than its lowest hop. Values are for the settled form unless they say otherwise. A vacancy lies at that O site of the perfect film which is left over when all O are matched to those by the least movement, so it can move while trapped electrons stay on some of the same metals. An ionised one often settles at another site, and its main level then includes that move. Annealing, which wasn't done, would let an ionised one find lower sites and the glass close up further about it, and so raise its levels. Where no other start held two electrons, some moved metals or an O by 1 to 3 Å to make room for them, and how fast such a form arises is unknown. A formation energy has the Fermi level at the conduction edge, counts O from ½O₂ and H from ½H₂ at rest, and has Kumagai and Oba's correction for a charge's images. A level (q/q′) is the Fermi level at which those charges tie. Levels are counted from the same method's conduction edge in the perfect cell, with its atoms at rest, so a negative one is in the gap and a positive one in the band. That edge is at Γ, from a 2×2×2 mesh. Electrons that spread over more than a quarter of the atoms are the band's, and give no value. Atoms' shares and charges, lengths and harmonic wavenumbers are r²SCAN's. A free energy adds the ideal gas and three modes for each atom that comes or goes, and no other change in the film's vibrations or edges. To see whether the glass itself had relaxed, each full shell's form was undone, with any missing O put back in the best of up to 25 holes. A form one hop away wasn't, and may include such a gain. It's the end of one of the lowest few hops, and others may end lower. A metal counts as bonded to O and to H within 2.65 and 2.45 Å for In, 2.35 and 2.2 Å for Ga, 2.6 and 2.35 Å for Sn and 2.5 and 2.25 Å for Zn. A bond to O is broken or made if it passes that by 0.15 Å on both sides. Coordinates are in Å from the O, the vacant site, the H or the middle of two H.", "film's_making": "The film is modelled by 6 cubic and periodic cells of 145 atoms, with no surface and no hydrogen of their own. They're fully oxidised (In at +3, Ga at +3, Sn at +4, Zn at +2), so no cation dopes them, and they have no carriers. A learned potential cooled each from a melt, at 30 K/ps from 1,900 to 700 K, at no pressure. Its cations began mixed at random, and cells so small can't show whether they would separate. 1 more of this film's cells was dropped for beginning to crystallise. r²SCAN relaxed the cells to zero pressure, though a cube keeps a shear stress, mostly of 1 to 2 GPa, and aged them: it put a vacancy (neutral, and +2) or a proton at each O, or a hydride beside each metal atom, relaxed, undid that and relaxed again, and kept forms that were over 0.04 eV lower with no O–O or metal–metal bond. A wider search can still find lower ones. A sputtered or ALD film isn't made so, and its structure may differ.", "known_errors": "A random sample of defects was repeated, across some tens of amorphous oxides of In or Sn with various other cations. At the same structures, 34 r²SCAN levels differed in VASP by 0.03 eV, and 70 formation energies by 0.05 (root mean squares; 2 and 4% of the gap). From each method's conduction edge, 136 levels lay on average 0.53 eV higher in r²SCAN than in the RPA with G₀W₀'s edge, and 0.38 higher in HSE06 (20 and 14% of G₀W₀'s gap). DD-PBE0's and HISS's differed from the RPA's by 2 and 4% of it (root mean squares), though their gaps are 19 and 23% wider. None of those was a one-electron level, or that of a hydroxyl's own search. The following tests are of the same methods in amorphous In–Ga–Zn oxides, and not in this film. At 34 sites r²SCAN's search was repeated with twice the effort and another seed. Of their 60 forms, 49 kept their energy within 0.05 eV. Seven came out lower, by up to 0.4 eV (about 30% of r²SCAN's gap), and four higher, by up to 0.75. Forms in five compositions were relaxed again in cells eight times as large, in r²SCAN at the lower cutoff and with no new search. Some bare vacancies then gave their electrons to the band, and fell by 0.4 to 1.5 eV (30% of r²SCAN's gap or more), so the small cell can hold forms that a film wouldn't. They were all three neutral ones whose filled level lay within 0.3 eV of the conduction edge, three of 13 from there to 0.7, and seven of nine at +1 within 0.6, but none of 13 deeper forms. With electrons kept at the defect, 39 levels moved by 0.05 eV (root mean square; 4% of that gap), and 81 formation energies by 0.06, but 20 others, in which more than five atoms move over 0.5 Å, by 0.18 (15%). Where the ionised vacancy barely stays at its site, how far it settles depends on the search. ", "lab_check": "Nothing that this method gives for defects in this film has been checked against measurements. Against six measured amorphous oxides with Sn or Mg, HSE06's gaps were on average 31% too narrow, and HISS's and DD-PBE0's 12 and 15% off (root mean squares). What follows is of the same method in oxides of In, Ga and Zn alone. We found no measured thermodynamic level or formation energy of this defect in an amorphous film, so those and their trends with composition are unchecked. In crystalline ZnO, each method makes the vacancy deep, with no stable +1 charge, as is observed. Its filled level's depth there was 32% (1.0 eV) less than its absorption peak's energy in HSE06, which misses our bar of 0.8 eV, and 9 to 11% less in DD-PBE0 and HISS. With no bar set, 53 neutral vacancies' filled levels in amorphous InGaZnO₄ were compared with the mean optical depths of states in two sorts of transistor, which were put down to vacancies only by comparison with DFT. On average HSE06's were 17 and 31% too shallow, DD-PBE0's 36 and 13% too deep, and HISS's within 15%. HSE06's gap of amorphous InGaZnO₄ is 21% under measured ones, and DD-PBE0's and HISS's are 8 to 9% over.", "cell": {"atoms": "In20 Ga10 Sn10 Zn20 O85", "side_Å": 12.06, "film's_density_g/cm³": 6.36}, "site": "cell 2, site 86 (In2Ga), an O that was chosen at random, apart from its cell's others", "that_O_in_the_perfect_film": {"its_metals_(and_how_many_O_each_has)": "Ga at 1.83 Å (4 O), In at 2.03 Å (6 O), In at 2.10 Å (6 O)", "Bader_charge_e": -1.32, "electron's_potential_energy_over_the_mean_at_O_eV": -0.07, "atoms_within_3.5_Å_xyz": "O 0.00 0.00 0.00; Ga -1.31 -1.27 -0.19; In -0.36 1.57 1.23; In 1.36 -0.78 -1.39; O -0.49 -2.23 -1.50; O -0.99 -2.15 1.42; In 1.11 -1.57 2.02; O 1.31 0.55 2.47; O 2.41 -1.47 0.39; O -1.84 2.14 -0.41; O 0.14 0.23 -2.91; O 1.97 2.21 0.37; O -2.92 -0.62 0.12; In -1.05 2.02 -2.47; O -1.65 0.88 2.82; O 2.93 0.48 -1.85"}, "cell's_gap_eV": {"r²SCAN": 0.99, "HSE06": 2.07, "DD-PBE0": 2.85, "HISS": 2.99, "HSE06, relaxed": 2.17}, "calculated_static_permittivity_in_the_correction": 14.9, "charges": [{"charge": "+2", "starting_structures": "28, of which 4 went to another place or bonding", "film's_change": {"furthest_move": "O by 0.40 Å"}, "atoms_within_3.5_Å_xyz": "Ga -1.47 -1.53 -0.24; In -0.43 1.63 1.31; In 1.42 -0.84 -1.50; O 1.21 0.49 2.09; O -0.38 -2.16 -1.46; O -0.95 -2.04 1.43; O 2.25 -1.47 0.32; O -1.70 2.07 -0.36; O 0.13 0.26 -2.78; In 1.14 -1.64 2.09; O -2.86 -0.56 0.09; O 1.90 2.24 0.29; In -1.06 2.10 -2.51; O -1.66 0.91 2.87", "formation_energy_eV": {"r²SCAN": 4.34, "HSE06": 4.54, "DD-PBE0": 5.26, "HISS": 5.81, "HSE06, relaxed": 4.59}, "of_which_the_images'_correction_in_r²SCAN_eV": 0.45, "a_lower_form_one_hop_away": {"hop": "the vacancy moves", "barrier_in_r²SCAN_eV": 0.31, "formation_energy_eV": {"r²SCAN": 2.75, "HSE06": 2.8, "DD-PBE0": 3.5, "HISS": 3.86, "HSE06, relaxed": 2.87}}}, {"charge": "+1", "starting_structures": "3", "trapped_electrons": {"of_the_highest_filled_level": "Ga with 3 O has 18% (and gains 0.43 e), In with 5 O has 13% (and gains 0.28 e)", "closest_of_those_metals": "Ga–In at 3.00 Å, against 3.32 in the perfect film"}, "film's_change": {"furthest_move": "O by 0.22 Å"}, "trapped_electrons'_Kohn–Sham_level_eV": {"r²SCAN": -0.93, "HSE06": -1.58, "DD-PBE0": -2.33, "HISS": -2.29, "HSE06, relaxed": -1.52}, "formation_energy_eV": {"r²SCAN": 3.99, "HSE06": 4.01, "DD-PBE0": 4.39, "HISS": 4.89, "HSE06, relaxed": 4.04}, "of_which_the_images'_correction_in_r²SCAN_eV": 0.12}, {"charge": "0", "starting_structures": "31", "trapped_electrons": {"of_the_highest_filled_level": "Ga with 3 O has 16% (and gains 0.64 e), In with 5 O has 13% (and gains 0.48 e)", "closest_of_those_metals": "Ga–In at 2.68 Å, against 3.32 in the perfect film"}, "film's_change": {"furthest_move": "Ga by 0.41 Å"}, "atoms_within_3.5_Å_xyz": "Ga -1.10 -0.93 -0.03; In -0.28 1.34 1.14; In 1.35 -0.75 -1.34; O -0.46 -2.07 -1.37; O -0.93 -2.07 1.47; O 2.31 -1.47 0.41; O 1.38 0.46 2.41; O 0.13 0.29 -2.82; O -1.84 2.16 -0.46; O -2.84 -0.59 0.09; O 1.96 2.16 0.33; In 1.15 -1.66 2.16; O -1.62 0.89 2.86; In -1.08 2.11 -2.50; O 2.91 0.50 -1.87", "trapped_electrons'_Kohn–Sham_level_eV": {"r²SCAN": -0.76, "HSE06": -1.41, "DD-PBE0": -2.15, "HISS": -2.04, "HSE06, relaxed": -1.45}, "formation_energy_eV": {"r²SCAN": 3.47, "HSE06": 3.2, "DD-PBE0": 3.23, "HISS": 3.62, "HSE06, relaxed": 3.19}}], "level_(+2/0)_from_the_conduction_edge_eV": {"r²SCAN": -0.44, "HSE06": -0.67, "DD-PBE0": -1.01, "HISS": -1.09, "HSE06, relaxed": -0.7}, "that_level_with_the_lower_forms_one_hop_away_eV": {"r²SCAN": 0.36, "HSE06": 0.2, "DD-PBE0": -0.13, "HISS": -0.12, "HSE06, relaxed": 0.16}, "stable_charge_at_the_conduction_edge,_before_any_hop": {"r²SCAN": "0", "HSE06": "0", "DD-PBE0": "0", "HISS": "0", "HSE06, relaxed": "0"}, "those_methods_agree_on_it": true, "levels_with_every_charge_at_the_chosen_site_eV": {"(+2/+1)": {"r²SCAN": -0.36, "HSE06": -0.53, "DD-PBE0": -0.87, "HISS": -0.92, "HSE06, relaxed": -0.56}, "(+1/0)": {"r²SCAN": -0.52, "HSE06": -0.81, "DD-PBE0": -1.16, "HISS": -1.26, "HSE06, relaxed": -0.85}}, "correlation_energy_U_there,_the_second_electron's_level_less_the_first's_eV": {"r²SCAN": -0.16, "HSE06": -0.27, "DD-PBE0": -0.28, "HISS": -0.34, "HSE06, relaxed": -0.29}, "notes": ["At charge +1, the program warns of unconfirmed_state in HSE06, DD-PBE0, HISS and relaxed HSE06.", "In r²SCAN, HSE06 and relaxed HSE06, the other charge is the stable one after that hop."], "note_on_the_runs": "A run of rough relaxations has up to four, with the time of all and the steps of the longest.", "run_times": ["rough r²SCAN relaxations of a search, in our DFT code, 22 runs (144 to 145 atoms): 62 to 805 s each on 4 vCPUs (AMD EPYC, Intel Xeon).", "relaxations with a learned potential, and not DFT, 2 runs (144 atoms): 6 s each on one shared H100.", "r²SCAN relaxation and single point, in our DFT code, 4 runs (144 to 145 atoms): 139 to 935 s each on 8 vCPUs (AMD EPYC, Intel Xeon).", "single points in HSE06, DD-PBE0, HISS, with the search for lower states, in our DFT code, 4 runs (144 to 145 atoms): 36 to 135 s each on one H100.", "HSE06 relaxation and single point, in our DFT code, 4 runs (144 to 145 atoms): 22 to 56 s each on one H100.", "the molecule O₂ in each method, in our DFT code (2 atoms): 82 s on one H200.", "r²SCAN force constants by finite differences, in our DFT code (145 atoms): 231 s on 8 vCPUs (Intel Xeon).", "single points in r²SCAN, HSE06, DD-PBE0, HISS, with the search for lower states, in our DFT code (145 atoms): 93 s on one H100.", "single points in HSE06, with the search for lower states, in our DFT code (145 atoms): 31 s on one H100."]}